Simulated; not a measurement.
{"formula": "FrOH·H2O", "space_group": "Cmc2_1", "property": "refractive index and optical absorption", "method": {"name": "r²SCAN by independent particles, moved to HSE06's gap, without excitons, local fields, phonons or spin–orbit coupling", "program": "dft", "known_error": "In our tests on 54 crystals with direct gaps over 1.2 eV, it missed the refractive index measured below the gap by 3% on average, while Abbe numbers were about a quarter too high, and absorption near the edge was often only half the measured."}, "notes": ["The remaining notes are on the crystal's structure and ground state.", "Nearly all the compounds of Fr from which the hull is built are copies of like elements' compounds, so a missing competing phase is likelier than usual.", "The gap in r²SCAN is typically 20 to 30% too narrow, by our tests."], "caution": "The crystal's structure or ground state is in some doubt; see the notes after the results.", "values": {"refractive_index_at_long_wavelengths": 1.61, "electronic_permittivity": 2.59, "refractive_index_at_589_nm": 1.62, "refractive_index_at_589_nm_by_polarisation": {"along a": 1.64, "along b": 1.62, "along c": 1.61}, "birefringence_at_long_wavelengths": 0.031, "birefringence_at_589_nm": 0.033, "abbe_number": 59, "onset_of_direct_absorption_at_1_per_μm_eV": 5.69, "onset_above_band_gap_eV": 0.2, "onset_of_direct_absorption_at_10_per_μm_eV": 7.1, "direct_absorption_at_589_nm_per_μm": 0, "efficiency_of_an_ideal_solar_cell_0.5_μm_thick_by_direct_absorption_percent": 0.0}, "structure": {"cell": {"a": 4.403, "b": 11.689, "c": 6.488}, "sites": [["Fr", "4a", 0, 0.1571, 0], ["O", "4a", 0, 0.1412, 0.4894], ["O", "4a", 0, 0.4607, 0.1121], ["H", "4a", 0, 0.4886, 0.2522], ["H", "8b", 0.1852, 0.0991, 0.541]], "relaxed_in": "r²SCAN", "starting_structure": "a guess, made by putting other elements into another crystal's structure, with its cell estimated from like compounds, by learned potentials and a fit to DFT's volumes"}, "ground_state": {"method": "r²SCAN", "program": "dft", "energy_above_hull_meV_per_atom": 9, "magnetic_order": "none"}, "notes_on_the_results": {"notes": ["Every transition is moved up by 0.99 eV, which makes the least direct gap 5.49 eV, as in HSE06. That is also its band gap.", "The transition across r²SCAN's least direct gap, at Γ, is weak: its Kane energy 2|p|²/m is 0.07 eV, as a mean over polarisations (0.00 along a, 0.00 along b and 0.21 along c). The first transition at that point whose mean Kane energy is 1 eV or more lies 0.13 eV higher.", "Some polarisation reaches 1 per μm at 5.63 eV, and at 6.47 eV all of them do, a spread of 0.84 eV. By axis, it is first reached at 5.63 eV along a, 5.74 eV along b and 6.47 eV along c.", "Up to 12 eV, the mean ε₂, smoothed by 0.1 eV, has peaks of 1.3 at 7.7 eV, 1.5 at 8.6 eV and 1.5 at 10.2 eV.", "The onsets share the error of HSE06's gap. In our tests on crystals other than halides to which it gave 4 to 6 eV, HSE06 missed 14 measured band gaps by 0.4 eV on average, nearly always too narrow, and 28 edges of absorption by as much, either way.", "The remaining notes are on the crystal's structure and ground state.", "The crystal lies 9 meV per atom above another structure of this formula, one built by analogy with a form of CsO₂H₃, in space group Amm2."]}, "run_times": {"this_property": ["HSE06 single point with band energies (12 atoms, 45 k-points, bands at 7 k-points): 10 s on 16 vCPUs (Intel Xeon).", "r²SCAN single point with independent-particle optics, 2 runs (12 atoms, 120 k-points): 24 s (1 k-point for the optics, 22 empty bands) and 4.8 min (37 empty bands, k·p interpolation between the k-points) on 4 vCPUs (Intel Xeon).", "Together these used 23 vCPU-minutes."]}}